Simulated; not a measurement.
{"formula": "TiTaPdPt", "space_group": "P4mm", "property": "Bader charges", "method": {"name": "r²SCAN, with Bader's analysis of the density", "program": "our DFT code", "known_error": "In our tests on over 100 crystals, our DFT code's and VASP's mean charges of an element differed by 0.01 e in the median, and by about 0.3 e at most, in perchlorates, where our DFT code's match a calculation with all the electrons."}, "notes": ["A Bader charge is not an oxidation state: in a salt it's usually smaller, and in an alloy it also counts how the atoms share the space.", "Our own script averages the atoms' charges, and gives any maximum of the density on a bond between two like atoms of a non-metal or metalloid to those atoms.", "Electrons between the atoms, as in an electride, count as an atom's unless the density has a maximum there.", "The values leave out spin–orbit coupling."], "values": {"mean_charges_e": {"Ti": 1.39, "Ta": 0.6, "Pd": -0.78, "Pt": -1.22}, "mean_basin_volumes_Å3": {"Ti": 9.8, "Ta": 17.1, "Pd": 17.1, "Pt": 20.4}}, "structure": {"cell": {"a": 3.266, "c": 6.032}, "sites": [["Ti", "1a", 0, 0, 0], ["Ta", "1b", 0.5, 0.5, 0.2918], ["Pd", "1a", 0, 0, 0.5166], ["Pt", "1b", 0.5, 0.5, 0.794]], "relaxed_in": "r²SCAN", "starting_structure": "a calculated one from the Alexandria database"}, "ground_state": {"method": "r²SCAN", "program": "our DFT code", "energy_above_hull_meV_per_atom": 102, "magnetic_order": "none"}, "run_times": {"this_property": ["Our DFT code, r²SCAN single point with Bader charges (4 atoms, 3,200 k-points): 39 s on 4 vCPUs (Intel Xeon)."]}}